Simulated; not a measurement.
{"series": "A film of tetragonal (P4mm) BaTiO₃ (001), ending in TiO₂, at the polar bulk's lattice, between Pt(001) electrodes", "what_changes": "the film's thickness", "about": "These values are gathered from the members' own records, and the series may have further members that aren't given here. A pair of members is compared in the methods that have both. The methods disagree on it if two put it in opposite orders, each by more than any stated margin, and it's otherwise too close to tell if one is within that margin. Signs are counted likewise. A percentage is null where the mean size is within the margin. Agreement between methods doesn't show that they're right.", "quantities": [{"quantity": "the upward polarisation in the film's middle, as a share of the bulk's at the same strain, after relaxing from the upward state", "methods_and_checks": ["Each is a shorted, periodic stack at 0 K, relaxed in r²SCAN+rVV10 in VASP from one domain, with interfaces that the learned potential PET-MAD proposed. The other methods are single points on that structure. The electrodes are strained onto the film, by amounts and in cells that can differ between members. An alloy is one ordered arrangement. A stack with an electrode of pure Fe, Co or Ni has collinear spin, and any other has no spin, even if it's magnetic. The barriers' changes on switching also miss our mark. Eight are a mean of 0.7 eV (130%) from measured ones, which is worse than guessing no change. SrRuO₃'s screening length on BaTiO₃ is 2.1 and 3.4 times two measured ones. An electrode twice as thick moved two stacks' changes by 0.05 eV (14 and 10%). Faces of nearly the same energy can have very different barriers, and the search can miss a lower one. Between HfO₂, Hf₀.₅Zr₀.₅O₂ and ZrO₂ on one electrode, beyond the usual shift between those films, 30% of the barriers differed by over 0.25 eV (14% of their mean), and the worst by 2.5 eV, which can reverse the change on switching. So such a difference may come from the face that was found, and not from the film or electrode."], "members": [{"member": "9 cation planes", "note": "Polarised upwards: Its middle lost most of its polarisation across the film. It has doubts on its thinness. ", "r²SCAN+rVV10": 0.05}, {"member": "13 cation planes", "note": "It has doubts on the k-mesh. ", "r²SCAN+rVV10": 0.59}, {"member": "17 cation planes", "note": "It has doubts on the k-mesh. ", "r²SCAN+rVV10": 0.76}, {"member": "21 cation planes", "note": "It has doubts on the k-mesh. ", "r²SCAN+rVV10": 0.81}, {"member": "25 cation planes", "note": "It has doubts on the k-mesh. ", "r²SCAN+rVV10": 0.84}]}, {"quantity": "the electron barrier at the top electrode, with the polarisation pointing towards it, with HSE06's band edges, in eV", "methods_and_checks": ["Each is a shorted, periodic stack at 0 K, relaxed in r²SCAN+rVV10 in VASP from one domain, with interfaces that the learned potential PET-MAD proposed. The other methods are single points on that structure. The electrodes are strained onto the film, by amounts and in cells that can differ between members. An alloy is one ordered arrangement. A stack with an electrode of pure Fe, Co or Ni has collinear spin, and any other has no spin, even if it's magnetic. A barrier is the distance from the Fermi level to the film's band edge, extrapolated to its outermost cations along the straight line of the electrostatic potential at its middle's atoms, whose slope is the field. In a polar (001) fluorite that line is fitted with a tail from each face, which falls to 31% a plane, so its field is the one that the middle would have without the faces' distortions. The values with HSE06's edges are r²SCAN+rVV10's, moved by HSE06's shift of the edge in the film's bulk, so for one bulk their changes are r²SCAN+rVV10's own. These ideal interfaces miss our marks against measured ones, which are rough, oxidised and full of defects. Our 52 barriers with HSE06's edges are a mean of 0.6 eV (28%) off, counting three that we couldn't calculate as wholly wrong, and their changes between electrodes 0.47 eV (94%), with 71% of signs right. In GaN the Fermi level always came out too near the valence band, by up to 1.2 eV. In our own tests, HSE06 in the whole stack differed from its edges alone by a mean of 0.15 eV, and by up to 0.7 (25%). An electrode twice as thick moved two stacks' barriers by up to 0.07 eV (3%), and Quantum ESPRESSO matched VASP's PBEsol barriers to a mean of 0.01 eV (under 1%). Faces of nearly the same energy can have very different barriers, and the search can miss a lower one. Between HfO₂, Hf₀.₅Zr₀.₅O₂ and ZrO₂ on one electrode, beyond the usual shift between those films, 30% of the barriers differed by over 0.25 eV (14% of their mean), and the worst by 2.5 eV, which can reverse the change on switching. So such a difference may come from the face that was found, and not from the film or electrode."]}, {"quantity": "the electron barrier at the top electrode, with the polarisation pointing towards it, in eV", "methods_and_checks": ["Each is a shorted, periodic stack at 0 K, relaxed in r²SCAN+rVV10 in VASP from one domain, with interfaces that the learned potential PET-MAD proposed. The other methods are single points on that structure. The electrodes are strained onto the film, by amounts and in cells that can differ between members. An alloy is one ordered arrangement. A stack with an electrode of pure Fe, Co or Ni has collinear spin, and any other has no spin, even if it's magnetic. A barrier is the distance from the Fermi level to the film's band edge, extrapolated to its outermost cations along the straight line of the electrostatic potential at its middle's atoms, whose slope is the field. In a polar (001) fluorite that line is fitted with a tail from each face, which falls to 31% a plane, so its field is the one that the middle would have without the faces' distortions. These ideal interfaces miss our marks against measured ones, which are rough, oxidised and full of defects. Our 52 barriers with HSE06's edges are a mean of 0.6 eV (28%) off, counting three that we couldn't calculate as wholly wrong, and their changes between electrodes 0.47 eV (94%), with 71% of signs right. In GaN the Fermi level always came out too near the valence band, by up to 1.2 eV. In our own tests, HSE06 in the whole stack differed from its edges alone by a mean of 0.15 eV, and by up to 0.7 (25%). An electrode twice as thick moved two stacks' barriers by up to 0.07 eV (3%), and Quantum ESPRESSO matched VASP's PBEsol barriers to a mean of 0.01 eV (under 1%). Faces of nearly the same energy can have very different barriers, and the search can miss a lower one. Between HfO₂, Hf₀.₅Zr₀.₅O₂ and ZrO₂ on one electrode, beyond the usual shift between those films, 30% of the barriers differed by over 0.25 eV (14% of their mean), and the worst by 2.5 eV, which can reverse the change on switching. So such a difference may come from the face that was found, and not from the film or electrode."], "members": [{"member": "13 cation planes", "note": "It has doubts on the k-mesh. ", "r²SCAN+rVV10": -0.27, "PBEsol": -0.28, "LDA": -0.28, "RPBE": -0.27, "TASK": -0.27}, {"member": "17 cation planes", "note": "It has doubts on the k-mesh. ", "r²SCAN+rVV10": -0.29, "PBEsol": -0.3, "LDA": -0.29, "RPBE": -0.28, "TASK": -0.3}, {"member": "21 cation planes", "note": "It has doubts on the k-mesh. ", "r²SCAN+rVV10": -0.26, "PBEsol": -0.26, "LDA": -0.26, "RPBE": -0.25, "TASK": -0.27}, {"member": "25 cation planes", "note": "It has doubts on the k-mesh. ", "r²SCAN+rVV10": -0.26, "PBEsol": -0.26, "LDA": -0.26, "RPBE": -0.25, "TASK": -0.27}], "agreement": {"margin": 0.05, "all methods": {"on_each_member's_sign": {"agree": 4, "disagree": 0}, "on_each_pair's_order": {"agree": 0, "disagree": 0, "too_close_to_tell": 6}}, "PBEsol against r²SCAN+rVV10": {"on_each_member's_sign": {"agree": 4, "disagree": 0}, "on_each_pair's_order": {"agree": 0, "disagree": 0, "too_close_to_tell": 6}, "mean_difference": -0.005, "mean_absolute_difference_as_percent_of_the_mean_size": 1.9, "mean_absolute_difference_in_changes_between_members_as_percent_of_their_mean_size": null}, "LDA against r²SCAN+rVV10": {"on_each_member's_sign": {"agree": 4, "disagree": 0}, "on_each_pair's_order": {"agree": 0, "disagree": 0, "too_close_to_tell": 6}, "mean_difference": -0.0025, "mean_absolute_difference_as_percent_of_the_mean_size": 0.9, "mean_absolute_difference_in_changes_between_members_as_percent_of_their_mean_size": null}, "RPBE against r²SCAN+rVV10": {"on_each_member's_sign": {"agree": 4, "disagree": 0}, "on_each_pair's_order": {"agree": 0, "disagree": 0, "too_close_to_tell": 6}, "mean_difference": 0.0075, "mean_absolute_difference_as_percent_of_the_mean_size": 2.8, "mean_absolute_difference_in_changes_between_members_as_percent_of_their_mean_size": null}, "TASK against r²SCAN+rVV10": {"on_each_member's_sign": {"agree": 4, "disagree": 0}, "on_each_pair's_order": {"agree": 0, "disagree": 0, "too_close_to_tell": 6}, "mean_difference": -0.0075, "mean_absolute_difference_as_percent_of_the_mean_size": 2.8, "mean_absolute_difference_in_changes_between_members_as_percent_of_their_mean_size": null}}}, {"quantity": "the electron barrier at the top electrode, with the polarisation pointing away from it, with HSE06's band edges, in eV", "methods_and_checks": ["Each is a shorted, periodic stack at 0 K, relaxed in r²SCAN+rVV10 in VASP from one domain, with interfaces that the learned potential PET-MAD proposed. The other methods are single points on that structure. The electrodes are strained onto the film, by amounts and in cells that can differ between members. An alloy is one ordered arrangement. A stack with an electrode of pure Fe, Co or Ni has collinear spin, and any other has no spin, even if it's magnetic. A barrier is the distance from the Fermi level to the film's band edge, extrapolated to its outermost cations along the straight line of the electrostatic potential at its middle's atoms, whose slope is the field. In a polar (001) fluorite that line is fitted with a tail from each face, which falls to 31% a plane, so its field is the one that the middle would have without the faces' distortions. The values with HSE06's edges are r²SCAN+rVV10's, moved by HSE06's shift of the edge in the film's bulk, so for one bulk their changes are r²SCAN+rVV10's own. These ideal interfaces miss our marks against measured ones, which are rough, oxidised and full of defects. Our 52 barriers with HSE06's edges are a mean of 0.6 eV (28%) off, counting three that we couldn't calculate as wholly wrong, and their changes between electrodes 0.47 eV (94%), with 71% of signs right. In GaN the Fermi level always came out too near the valence band, by up to 1.2 eV. In our own tests, HSE06 in the whole stack differed from its edges alone by a mean of 0.15 eV, and by up to 0.7 (25%). An electrode twice as thick moved two stacks' barriers by up to 0.07 eV (3%), and Quantum ESPRESSO matched VASP's PBEsol barriers to a mean of 0.01 eV (under 1%). Faces of nearly the same energy can have very different barriers, and the search can miss a lower one. Between HfO₂, Hf₀.₅Zr₀.₅O₂ and ZrO₂ on one electrode, beyond the usual shift between those films, 30% of the barriers differed by over 0.25 eV (14% of their mean), and the worst by 2.5 eV, which can reverse the change on switching. So such a difference may come from the face that was found, and not from the film or electrode."], "members": [{"member": "13 cation planes", "note": "It has doubts on the k-mesh. ", "HSE06's edges on r²SCAN+rVV10's line-up": 0.62}, {"member": "17 cation planes", "note": "It has doubts on the k-mesh. ", "HSE06's edges on r²SCAN+rVV10's line-up": 0.71}, {"member": "21 cation planes", "note": "It has doubts on the k-mesh. "}, {"member": "25 cation planes", "note": "It has doubts on the k-mesh. ", "HSE06's edges on r²SCAN+rVV10's line-up": 0.77}]}, {"quantity": "the electron barrier at the top electrode, with the polarisation pointing away from it, in eV", "methods_and_checks": ["Each is a shorted, periodic stack at 0 K, relaxed in r²SCAN+rVV10 in VASP from one domain, with interfaces that the learned potential PET-MAD proposed. The other methods are single points on that structure. The electrodes are strained onto the film, by amounts and in cells that can differ between members. An alloy is one ordered arrangement. A stack with an electrode of pure Fe, Co or Ni has collinear spin, and any other has no spin, even if it's magnetic. A barrier is the distance from the Fermi level to the film's band edge, extrapolated to its outermost cations along the straight line of the electrostatic potential at its middle's atoms, whose slope is the field. In a polar (001) fluorite that line is fitted with a tail from each face, which falls to 31% a plane, so its field is the one that the middle would have without the faces' distortions. These ideal interfaces miss our marks against measured ones, which are rough, oxidised and full of defects. Our 52 barriers with HSE06's edges are a mean of 0.6 eV (28%) off, counting three that we couldn't calculate as wholly wrong, and their changes between electrodes 0.47 eV (94%), with 71% of signs right. In GaN the Fermi level always came out too near the valence band, by up to 1.2 eV. In our own tests, HSE06 in the whole stack differed from its edges alone by a mean of 0.15 eV, and by up to 0.7 (25%). An electrode twice as thick moved two stacks' barriers by up to 0.07 eV (3%), and Quantum ESPRESSO matched VASP's PBEsol barriers to a mean of 0.01 eV (under 1%). Faces of nearly the same energy can have very different barriers, and the search can miss a lower one. Between HfO₂, Hf₀.₅Zr₀.₅O₂ and ZrO₂ on one electrode, beyond the usual shift between those films, 30% of the barriers differed by over 0.25 eV (14% of their mean), and the worst by 2.5 eV, which can reverse the change on switching. So such a difference may come from the face that was found, and not from the film or electrode."], "members": [{"member": "13 cation planes", "note": "It has doubts on the k-mesh. ", "r²SCAN+rVV10": 0.23, "PBEsol": 0.15, "RPBE": 0.17, "TASK": 0.32}, {"member": "17 cation planes", "note": "It has doubts on the k-mesh. ", "r²SCAN+rVV10": 0.31, "PBEsol": 0.23, "LDA": 0.21, "RPBE": 0.25}, {"member": "21 cation planes", "note": "It has doubts on the k-mesh. ", "r²SCAN+rVV10": 0.36, "PBEsol": 0.26, "LDA": 0.24, "RPBE": 0.29, "TASK": 0.49}, {"member": "25 cation planes", "note": "It has doubts on the k-mesh. ", "r²SCAN+rVV10": 0.37, "PBEsol": 0.27, "LDA": 0.25, "RPBE": 0.3}]}, {"quantity": "the top electrode's electron barrier with the polarisation pointing away from it, less that with it pointing towards it, in eV", "methods_and_checks": ["Each is a shorted, periodic stack at 0 K, relaxed in r²SCAN+rVV10 in VASP from one domain, with interfaces that the learned potential PET-MAD proposed. The other methods are single points on that structure. The electrodes are strained onto the film, by amounts and in cells that can differ between members. An alloy is one ordered arrangement. A stack with an electrode of pure Fe, Co or Ni has collinear spin, and any other has no spin, even if it's magnetic. A barrier is the distance from the Fermi level to the film's band edge, extrapolated to its outermost cations along the straight line of the electrostatic potential at its middle's atoms, whose slope is the field. In a polar (001) fluorite that line is fitted with a tail from each face, which falls to 31% a plane, so its field is the one that the middle would have without the faces' distortions. A cubic electrode on a perovskite starts from one registry in both polarities, and otherwise each polarity has its own lowest interfaces. A change in their bonding can outweigh the imperfect screening, and reverse the sign. The barriers' changes on switching also miss our mark. Eight are a mean of 0.7 eV (130%) from measured ones, which is worse than guessing no change. SrRuO₃'s screening length on BaTiO₃ is 2.1 and 3.4 times two measured ones. An electrode twice as thick moved two stacks' changes by 0.05 eV (14 and 10%). Faces of nearly the same energy can have very different barriers, and the search can miss a lower one. Between HfO₂, Hf₀.₅Zr₀.₅O₂ and ZrO₂ on one electrode, beyond the usual shift between those films, 30% of the barriers differed by over 0.25 eV (14% of their mean), and the worst by 2.5 eV, which can reverse the change on switching. So such a difference may come from the face that was found, and not from the film or electrode."]}, {"quantity": "the top electrode's effective screening length, in Å", "methods_and_checks": ["Each is a shorted, periodic stack at 0 K, relaxed in r²SCAN+rVV10 in VASP from one domain, with interfaces that the learned potential PET-MAD proposed. The other methods are single points on that structure. The electrodes are strained onto the film, by amounts and in cells that can differ between members. An alloy is one ordered arrangement. A stack with an electrode of pure Fe, Co or Ni has collinear spin, and any other has no spin, even if it's magnetic. A barrier is the distance from the Fermi level to the film's band edge, extrapolated to its outermost cations along the straight line of the electrostatic potential at its middle's atoms, whose slope is the field. In a polar (001) fluorite that line is fitted with a tail from each face, which falls to 31% a plane, so its field is the one that the middle would have without the faces' distortions. The effective screening length is ε₀ times the barrier's change on switching, over the displacement field's. A cubic electrode on a perovskite starts from one registry in both polarities, and otherwise each polarity has its own lowest interfaces. A change in their bonding can outweigh the imperfect screening, and reverse the sign. The barriers' changes on switching also miss our mark. Eight are a mean of 0.7 eV (130%) from measured ones, which is worse than guessing no change. SrRuO₃'s screening length on BaTiO₃ is 2.1 and 3.4 times two measured ones. An electrode twice as thick moved two stacks' changes by 0.05 eV (14 and 10%). Faces of nearly the same energy can have very different barriers, and the search can miss a lower one. Between HfO₂, Hf₀.₅Zr₀.₅O₂ and ZrO₂ on one electrode, beyond the usual shift between those films, 30% of the barriers differed by over 0.25 eV (14% of their mean), and the worst by 2.5 eV, which can reverse the change on switching. So such a difference may come from the face that was found, and not from the film or electrode."]}, {"quantity": "the field along the polarisation, in MV/cm", "methods_and_checks": ["Each is a shorted, periodic stack at 0 K, relaxed in r²SCAN+rVV10 in VASP from one domain, with interfaces that the learned potential PET-MAD proposed. The other methods are single points on that structure. The electrodes are strained onto the film, by amounts and in cells that can differ between members. An alloy is one ordered arrangement. A stack with an electrode of pure Fe, Co or Ni has collinear spin, and any other has no spin, even if it's magnetic. A barrier is the distance from the Fermi level to the film's band edge, extrapolated to its outermost cations along the straight line of the electrostatic potential at its middle's atoms, whose slope is the field. In a polar (001) fluorite that line is fitted with a tail from each face, which falls to 31% a plane, so its field is the one that the middle would have without the faces' distortions. A cubic electrode on a perovskite starts from one registry in both polarities, and otherwise each polarity has its own lowest interfaces. A change in their bonding can outweigh the imperfect screening, and reverse the sign. The barriers' changes on switching also miss our mark. Eight are a mean of 0.7 eV (130%) from measured ones, which is worse than guessing no change. SrRuO₃'s screening length on BaTiO₃ is 2.1 and 3.4 times two measured ones. An electrode twice as thick moved two stacks' changes by 0.05 eV (14 and 10%). Faces of nearly the same energy can have very different barriers, and the search can miss a lower one. Between HfO₂, Hf₀.₅Zr₀.₅O₂ and ZrO₂ on one electrode, beyond the usual shift between those films, 30% of the barriers differed by over 0.25 eV (14% of their mean), and the worst by 2.5 eV, which can reverse the change on switching. So such a difference may come from the face that was found, and not from the film or electrode."]}]}